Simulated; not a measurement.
{"formula": "Y2Au3In5", "space_group": "Cmc2_1", "property": "Bader charges", "method": {"name": "r²SCAN, with Bader's analysis of the density", "program": "our DFT code", "known_error": "In our tests on over 100 crystals, our DFT code's and VASP's mean charges of an element differed by 0.01 e in the median, and by about 0.3 e at most, in perchlorates, where our DFT code's match a calculation with all the electrons."}, "notes": ["Sites are numbered by element in the order of the structure's list, and are given only where an element's atoms differ by 0.05 e or more.", "A Bader charge is not an oxidation state: in a salt it's usually smaller, and in an alloy it also counts how the atoms share the space.", "Our own script averages the atoms' charges, and gives any maximum of the density on a bond between two like atoms of a non-metal or metalloid to those atoms.", "Electrons between the atoms, as in an electride, count as an atom's unless the density has a maximum there.", "The values leave out spin–orbit coupling."], "structure": {"cell": {"a": 4.506, "b": 26.823, "c": 7.493}, "sites": [["Y", "4a", 0, 0.0218, 0], ["Y", "4a", 0, 0.3251, 0.0486], ["Au", "4a", 0, 0.1087, 0.7533], ["Au", "4a", 0, 0.2749, 0.5499], ["Au", "4a", 0, 0.4551, 0.7765], ["In", "4a", 0, 0.0991, 0.3716], ["In", "4a", 0, 0.2059, 0.2588], ["In", "4a", 0, 0.2077, 0.841], ["In", "4a", 0, 0.3802, 0.5066], ["In", "4a", 0, 0.4474, 0.1603]], "relaxed_in": "r²SCAN", "starting_structure": "a calculated one from the Open Quantum Materials Database"}, "values": {"mean_charges_e": {"Y": 1.69, "Au": -1.44, "In": 0.19}, "charges_of_unlike_sites_e": {"Y1": 1.74, "Y2": 1.65, "Au1": -1.5, "Au2": -1.3, "Au3": -1.53, "In1": 0.05, "In2": 0.07, "In3": 0.28, "In4": 0.39, "In5": 0.15}, "mean_basin_volumes_Å3": {"Y": 17.0, "Au": 27.3, "In": 22.1}}, "ground_state": {"method": "r²SCAN", "program": "our DFT code", "energy_above_hull_meV_per_atom": 13, "magnetic_order": "none"}, "run_times": {"this_property": ["Our DFT code, r²SCAN single point with Bader charges (20 atoms, 288 k-points): 37 s on 16 vCPUs (AMD EPYC)."]}}